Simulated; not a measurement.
{"formula": "Hf3SnO8", "space_group": "P2", "property": "refractive index and optical absorption", "method": {"name": "r²SCAN by independent particles, moved to HSE06's gap, without excitons, local fields, phonons or spin–orbit coupling", "program": "dft", "known_error": "In our tests on 54 crystals with direct gaps over 1.2 eV, it missed the refractive index measured below the gap by 3% on average, while Abbe numbers were about a quarter too high, and absorption near the edge was often only half the measured."}, "notes": ["Coordinates of k are in the reciprocal axes of the conventional cell.", "The remaining notes are on the crystal's structure and ground state.", "The gap in r²SCAN is typically 20 to 30% too narrow, by our tests."], "values": {"refractive_index_at_long_wavelengths": 2.0, "electronic_permittivity": 4.01, "refractive_index_at_589_nm": 2.04, "refractive_index_at_589_nm_by_polarisation": {"along b": 2.0, "at 4° from a": 2.04, "nearly perpendicular to the ab plane": 2.06}, "birefringence_at_long_wavelengths": 0.058, "birefringence_at_589_nm": 0.061, "abbe_number": 46, "onset_of_direct_absorption_at_1_per_μm_eV": 5.79, "onset_above_band_gap_eV": 0.28, "onset_of_direct_absorption_at_10_per_μm_eV": 6.13, "direct_absorption_at_589_nm_per_μm": 0, "efficiency_of_an_ideal_solar_cell_0.5_μm_thick_by_direct_absorption_percent": 0.0}, "structure": {"cell": {"a": 4.882, "b": 5.728, "c": 5.217, "beta": 90.51}, "sites": [["Hf", "1a", 0, 0, 0], ["Hf", "1b", 0, 0.6424, 0.5], ["Hf", "1c", 0.5, 0.4998, 0], ["Sn", "1d", 0.5, 0.1474, 0.5], ["O", "2e", 0.2208, 0.7115, 0.83], ["O", "2e", 0.231, 0.9239, 0.329], ["O", "2e", 0.2729, 0.4225, 0.3251], ["O", "2e", 0.2752, 0.2105, 0.8249]], "relaxed_in": "r²SCAN", "starting_structure": "a calculated one from the Materials Project"}, "ground_state": {"method": "r²SCAN", "program": "dft", "energy_above_hull_meV_per_atom": 34, "magnetic_order": "none"}, "notes_on_the_results": {"notes": ["Every transition is moved up by 1.10 eV, which makes the least direct gap 5.63 eV, as in HSE06. The band gap in HSE06 is 5.51 eV, and without phonons nothing is absorbed between the two.", "The transition across r²SCAN's least direct gap, at the zone-boundary point k = (0, 0, 0.5), is forbidden or nearly so: its Kane energy 2|p|²/m is under 0.01 eV. The first transition at that point whose mean Kane energy is 1 eV or more lies 1.80 eV higher.", "Some polarisation reaches 1 per μm at 5.75 eV, and at 5.90 eV all of them do, a spread of 0.15 eV. The first polarisation lies at 23° from a and the last along b, 90° apart.", "Up to 13 eV, the mean ε₂, smoothed, has a peak of 7.3 at 8.2 eV.", "The onsets share the error of HSE06's gap. In our tests on crystals other than halides to which it gave 4 to 6 eV, HSE06 missed 14 measured band gaps by 0.4 eV on average, nearly always too narrow, and 28 edges of absorption by as much, either way."]}, "run_times": {"this_property": ["HSE06 single point with band energies (12 atoms, 36 k-points, bands at 2 k-points): 15 s on 16 vCPUs (AMD EPYC).", "r²SCAN single point with independent-particle optics, 2 runs (12 atoms, 108 k-points): 26 s (1 k-point for the optics, 37 empty bands) and 7.9 min (49 empty bands) on 4 vCPUs.", "Together these used 37 vCPU-minutes."]}}